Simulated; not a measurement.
{"title": "The residual resistivity of CoAl (CsCl type) with Co on sites of Al, 6.1 for each 100 of all its sites, which is 12% of its Al sites", "composition, at.%": {"Co": 56.1, "Al": 43.9}, "the perfect crystal": "CoAl (CsCl type), Pm-3m (221)", "series": ["The residual resistivity of CoAl (CsCl type) with Co on sites of Al", "The residual resistivity of CoAl (CsCl type) with defects, about 6 for each 100 of all the crystal's sites", "The residual resistivity of aluminides with the other element on sites of Al, about 6 for each 100 of all the crystal's sites"], "method": "The Kubo–Greenwood formula, summed by our own script on the levels and velocities of plane-wave PAW DFT in VASP 6.6.1, in PBEsol, r²SCAN and LDA, all on structures that PBEsol relaxed at 400 eV on 2×2×2 k-points. Each method has one self-consistent run on each cell, on 8 other inequivalent k-points, at 400 eV, with a Gaussian smearing of 0.1 eV and the PBE PAW datasets Al and Co. The moments are collinear and began parallel, but were free to turn over, and no other magnetic order was tried. Each spin's resistivity is fitted alone, and the two are combined in parallel, as if no spin flipped. PBEsol comes first, since r²SCAN tends to overestimate metals' moments. The perfect crystal was run without spin, though r²SCAN gives it moments in some of our other runs. A periodic cell conducts perfectly by itself, so each one's conductivity, as a mean over directions, was summed with an added scattering rate η of 0.1 to 0.5 eV (a Lorentzian's half width), and fitted to 1/(ρ + aη) + cη. The result is the cells' mean ρ, and the extrapolation is our own. The atoms are at rest, so it leaves out phonons, as well as grain boundaries, surfaces, spin–orbit coupling and localisation beyond the cell.", "structures found by": "Three supercells of different shapes each had 106 Co and 106 Al sites. In each, 13 random Al atoms were replaced by Co. Each cell was shaken and relaxed on the learned potential PET-MAD, and PBEsol then relaxed its atoms and its cell. The disorder is frozen in, and wasn't annealed. We didn't calculate whether the crystal would hold so much, or would hold it in this form, so a real film may instead have other defects, clusters or a second phase.", "our tests": "We compared about 680 of our results with about 3 defects for each 100 sites, in PBEsol, with the dilute limit by another method and program, which they needn't match exactly. In hosts with ample carriers, about 530 defects with no spin gave a median of 0.99 times that limit, with four fifths between 0.78 and 1.22 times, and all between 0.3 and 2.5. Another 70 weak scatterers, whose limit is under 5 µΩ·cm, gave 0.8 to 2.3 times, and 34 that were run with spin 0.2 to 1.9. In semimetals and other hosts with few carriers, 46 gave 0.1 to 3.3 times. That leaves out the cases that we call unresolved and ten whose guests lay in another place, and no larger amount was compared. The functionals share these errors, so their spread is no bound on them.", "lab check": "This method narrowly passed its lab check on crystals. r²SCAN (or PBEsol, for three with moments) was off by a factor of 1.32 on average, where our limit for passing is 1.35, against the measured residual resistivities of 21 crystals with 2 to 26% of vacancies or solutes. It gave 0.6 to 1.3 times the measured value, but 3.5 times for one nitride whose perfect crystal is unstable. It put in the right order all ten pairs that differ only in amount, and whose measured values differ by over 20%. None had interstitials or exchanged atoms, and none was of NiAl, TiN, Ru, Mo, Rh or Ir.", "doubts": ["Some of these results are doubtful; see the notes after them."], "results": {"PBEsol": {"the residual resistivity, in µΩ·cm": 90.4, "the same from each cell alone, µΩ·cm": [98.4, 84.3, 88.4], "the same from η of 0.2 to 0.6 eV, µΩ·cm": 108, "the same for each spin alone, along the starting moments and against them, as a mean over the cells with spin, µΩ·cm": [110, 480], "the same for the perfect crystal, which should give zero, µΩ·cm": 3.5, "states at the Fermi level, per eV and atom": 0.73, "the perfect crystal's states there": 0.36, "mean and largest size of an atom's moment, μB": [0.22, 1.76], "each cell's net moment and the sum of its atoms' moments' sizes, μB": [[45.3, 46.6], [46.9, 48.5], [45.9, 47.5]]}, "r²SCAN": {"the residual resistivity, in µΩ·cm": 89.6, "the same from each cell alone, µΩ·cm": [93.2, 82.9, 92.7], "the same from η of 0.2 to 0.6 eV, µΩ·cm": 94.3, "the same for each spin alone, along the starting moments and against them, as a mean over the cells with spin, µΩ·cm": [100, 920], "the same for the perfect crystal, which should give zero, µΩ·cm": 3.5, "states at the Fermi level, per eV and atom": 0.36, "mean and largest size of an atom's moment, μB": [0.44, 2.18], "each cell's net moment and the sum of its atoms' moments' sizes, μB": [[86.5, 93.0], [88.6, 97.0], [83.7, 90.6]]}, "LDA": {"the residual resistivity, in µΩ·cm": 96.7, "the same from each cell alone, µΩ·cm": [104, 88.2, 98.3], "the same from η of 0.2 to 0.6 eV, µΩ·cm": 118, "the same for each spin alone, along the starting moments and against them, as a mean over the cells with spin, µΩ·cm": [130, 410], "the same for the perfect crystal, which should give zero, µΩ·cm": 3.2, "states at the Fermi level, per eV and atom": 0.76, "the perfect crystal's states there": 0.37, "mean and largest size of an atom's moment, μB": [0.19, 1.65], "each cell's net moment and the sum of its atoms' moments' sizes, μB": [[38.1, 38.8], [39.2, 40.2], [38.9, 39.8]]}}, "the methods' range, as % of their mean": 8, "the resistivity over the number of defects for each 100 of all the sites, µΩ·cm": {"PBEsol": 15, "r²SCAN": 15, "LDA": 16}, "the relaxed cells, in PBEsol": {"density, g/cm³": 6.68, "the perfect crystal's density, g/cm³": 6.36, "swelling over the perfect crystal with as many sites, % by volume (unsure by 0.5 points or more)": -0.5, "the largest principal strain of any cell against the perfect crystal, at equal volumes, % (unsure by up to 2 points)": 0.3, "rms move of the atoms from their sites, Å": 0.03, "shortest and typical distance from an atom of the first element to the nearest of the second, Å": {"Al–Al": [2.79, 2.81], "Al–Co": [2.38, 2.42], "Co–Co": [2.36, 2.45]}}, "the first cell": {"vectors, Å": [[0.001, -11.243, 5.633], [2.819, -5.622, -11.266], [14.091, 2.81, 2.816]], "atoms, Å": [["Al", 4.22, -9.86, -7.04], ["Al", 4.22, -15.48, -4.23], ["Al", 4.25, -12.65, -4.25], ["Al", 4.22, -12.64, -1.41], ["Al", 4.23, -9.84, -4.23], ["Al", 4.24, -9.84, -1.4], ["Al", 4.22, -9.82, 1.41], ["Al", 4.24, -9.85, 4.22], ["Al", 4.24, -7.02, -7.07], ["Al", 4.24, -7.02, -4.23], ["Al", 4.23, -7.02, -1.39], ["Al", 4.23, -7.03, 4.23], ["Al", 4.24, -4.21, -7.05], ["Al", 4.25, -4.21, -4.22], ["Al", 4.22, -4.22, -1.38], ["Al", 7.04, -9.83, -7.07], ["Al", 4.25, -12.65, 1.41], ["Al", 4.22, -1.4, -1.4], ["Al", 4.2, -1.43, 1.41], ["Al", 7.05, -15.43, -4.22], ["Al", 7.05, -12.65, -1.41], ["Al", 7.04, -9.86, -4.24], ["Al", 7.06, -9.84, -1.4], ["Al", 7.03, -9.85, 1.4], ["Al", 7.05, -9.82, 4.22], ["Al", 7.04, -7.02, -7.04], ["Al", 7.05, -7.0, -4.22], ["Al", 7.05, -7.03, -1.41], ["Al", 7.03, -7.03, 1.43], ["Al", 9.85, -12.65, -4.26], ["Al", 7.04, -4.21, -7.03], ["Al", 7.05, -4.21, -1.43], ["Al", 7.03, -4.21, 1.4], ["Al", 7.05, -4.23, 4.23], ["Al", 7.05, -1.41, -1.42], ["Al", 7.03, -1.41, 1.41], ["Al", 9.85, -7.03, -7.04], ["Al", 9.86, -15.45, -4.22], ["Al", 9.87, -12.62, -1.41], ["Al", 9.86, -9.84, -4.2], ["Al", 9.86, -9.84, 1.41], ["Al", 9.86, -7.02, -4.22], ["Al", 9.85, -7.05, -1.41], ["Al", 9.86, -7.03, 1.41], ["Al", 9.84, -7.06, 4.22], ["Al", 12.68, -12.65, -4.23], ["Al", 9.86, -4.22, -7.05], ["Al", 9.84, -4.21, -4.22], ["Al", 9.87, -4.2, -1.4], ["Al", 9.86, -4.22, 1.41], ["Al", 9.86, -4.22, 4.23], ["Al", 9.85, -1.41, -4.21], ["Al", 9.86, -1.4, 1.39], ["Al", 12.68, -7.02, -7.04], ["Al", 9.86, 1.41, 1.38], ["Al", 12.7, -12.65, -1.41], ["Al", 12.68, -9.85, -4.22], ["Al", 12.66, -9.84, -1.41], ["Al", 12.7, -9.83, 1.41], ["Al", 12.66, -9.84, 4.23], ["Al", 12.68, -7.03, -4.22], ["Al", 12.68, -7.03, -1.41], ["Al", 12.68, -7.04, 1.41], ["Al", 12.7, -7.03, 4.23], ["Al", 12.68, -7.04, 7.06], ["Al", 12.68, -4.21, -7.04], ["Al", 12.68, -4.21, -4.22], ["Al", 12.68, -4.21, -1.41], ["Al", 12.68, -4.22, 1.4], ["Al", 12.68, -4.22, 4.22], ["Al", 15.52, -9.84, -4.23], ["Al", 12.69, -1.41, -4.23], ["Al", 12.66, -1.4, -1.41], ["Al", 12.69, -1.4, 1.41], ["Al", 12.69, -1.41, 4.23], ["Al", 12.69, 1.41, 1.41], ["Al", 15.53, -4.19, -7.04], ["Al", 15.51, -9.87, -1.41], ["Al", 15.5, -9.84, 1.41], ["Al", 1.41, -12.62, 1.41], ["Al", 15.51, -7.03, -4.23], ["Al", 15.51, -7.04, -1.41], ["Al", 1.42, -9.83, -1.37], ["Al", 1.42, -9.81, 4.2], ["Al", 15.5, -4.21, -4.23], ["Al", 15.5, -4.22, -1.41], ["Al", 1.41, -7.03, -1.41], ["Al", 1.43, -7.05, 1.43], ["Al", 15.51, -1.41, -4.26], ["Al", 1.41, -4.21, -4.23], ["Al", 1.41, -4.21, -1.41], ["Al", 1.43, -4.2, 1.41], ["Al", 1.42, -1.41, -1.38], ["Co", 0.01, -5.63, 2.82], ["Co", 2.83, -5.62, -11.26], ["Co", 2.83, -14.06, -5.64], ["Co", 2.82, -14.06, -2.83], ["Co", 2.83, -11.26, -5.64], ["Co", 2.82, -11.24, -2.82], ["Co", 2.82, -11.23, 0.02], ["Co", 2.82, -11.24, 2.81], ["Co", 2.83, -8.43, -8.46], ["Co", 2.82, -8.43, -5.64], ["Co", 2.82, -8.44, -2.82], ["Co", 2.83, -8.42, 0.02], ["Co", 4.22, -6.93, 1.43], ["Co", 2.84, -8.42, 2.8], ["Co", 2.83, -5.62, -8.47], ["Co", 2.83, -5.62, -5.64], ["Co", 2.82, -5.62, -2.82], ["Co", 2.81, -5.63, -0.01], ["Co", 4.22, -4.34, 1.43], ["Co", 2.79, -5.64, 2.84], ["Co", 2.82, -2.81, -5.63], ["Co", 2.82, -2.81, -2.82], ["Co", 2.82, -2.83, 0.03], ["Co", 2.82, 0.0, 0.01], ["Co", 5.65, -14.04, -5.64], ["Co", 7.06, -12.64, -4.24], ["Co", 5.65, -14.03, -2.83], ["Co", 5.64, -11.26, -5.64], ["Co", 5.64, -11.25, -2.82], ["Co", 5.65, -11.27, 0.01], ["Co", 5.65, -11.27, 2.8], ["Co", 5.64, -8.44, -8.47], ["Co", 5.64, -8.43, -5.63], ["Co", 5.64, -8.43, -2.82], ["Co", 5.63, -8.41, 0.02], ["Co", 5.62, -8.41, 2.81], ["Co", 7.03, -7.04, 4.22], ["Co", 5.63, -8.42, 5.63], ["Co", 5.64, -5.62, -8.46], ["Co", 5.65, -5.6, -5.62], ["Co", 7.06, -4.09, -4.21], ["Co", 5.65, -5.6, -2.83], ["Co", 5.64, -5.63, 0.0], ["Co", 5.66, -5.63, 2.83], ["Co", 5.64, -2.8, -5.64], ["Co", 7.06, -12.75, 1.41], ["Co", 5.62, -2.81, -2.8], ["Co", 5.62, -2.83, 0.02], ["Co", 5.62, -2.83, 2.8], ["Co", 5.63, 0.0, 0.01], ["Co", 8.45, -14.04, -2.82], ["Co", 8.46, -11.26, -5.65], ["Co", 8.45, -11.25, -2.83], ["Co", 9.83, -9.87, -1.4], ["Co", 8.45, -11.26, 0.01], ["Co", 8.42, -11.26, 2.79], ["Co", 9.84, -9.96, 4.2], ["Co", 8.45, -8.43, -5.63], ["Co", 8.45, -8.44, -2.82], ["Co", 8.46, -8.44, 0.0], ["Co", 8.45, -8.45, 2.84], ["Co", 8.46, -8.45, 5.61], ["Co", 8.45, -5.62, -8.45], ["Co", 8.44, -5.6, -5.62], ["Co", 8.45, -5.6, -2.82], ["Co", 8.46, -5.62, 0.0], ["Co", 8.45, -5.63, 2.82], ["Co", 8.47, -2.81, -5.65], ["Co", 8.48, -2.79, -2.78], ["Co", 9.85, -1.29, -1.42], ["Co", 8.46, -2.79, -0.01], ["Co", 8.45, -2.81, 2.82], ["Co", 8.43, 0.0, 0.01], ["Co", 11.27, -14.05, -2.82], ["Co", 11.26, -11.26, -5.65], ["Co", 11.26, -11.24, -2.81], ["Co", 11.27, -11.23, 0.0], ["Co", 11.28, -11.24, 2.81], ["Co", 11.27, -8.43, -5.63], ["Co", 11.26, -8.45, -2.81], ["Co", 11.26, -8.45, -0.01], ["Co", 11.26, -8.45, 2.83], ["Co", 11.26, -8.45, 5.61], ["Co", 11.27, -5.62, -8.45], ["Co", 11.27, -5.62, -5.63], ["Co", 11.27, -5.62, -2.81], ["Co", 11.27, -5.63, 0.0], ["Co", 11.27, -5.63, 2.82], ["Co", 11.27, -5.63, 5.63], ["Co", 11.27, -2.81, -5.64], ["Co", 11.26, -2.79, -2.8], ["Co", 11.26, -2.79, -0.01], ["Co", 11.27, -2.81, 2.82], ["Co", 11.28, 0.0, 0.0], ["Co", 11.27, 0.0, 2.82], ["Co", 14.1, -14.05, -2.81], ["Co", 15.53, -12.65, -1.43], ["Co", 14.1, -11.25, -2.81], ["Co", 14.11, -11.25, -0.02], ["Co", 14.1, -11.25, 2.82], ["Co", 14.09, -8.43, -5.63], ["Co", 14.09, -8.44, -2.82], ["Co", 14.1, -8.43, 0.0], ["Co", 14.11, -8.42, 2.83], ["Co", 1.43, -9.8, 1.43], ["Co", 14.11, -8.42, 5.63], ["Co", 14.09, -5.62, -5.63], ["Co", 14.09, -5.62, -2.82], ["Co", 14.09, -5.63, 0.0], ["Co", 14.09, -5.63, 2.82], ["Co", 14.1, -5.62, 5.63], ["Co", 4.25, -12.68, -7.05], ["Co", 14.1, -2.8, -5.65], ["Co", 14.1, -2.81, -2.82], ["Co", 14.09, -2.81, -0.01], ["Co", 14.09, -2.81, 2.82], ["Co", 14.1, 0.0, 0.0], ["Co", 14.1, 0.0, 2.83], ["Co", 4.23, -7.02, -9.86]]}, "notes_on_the_results": {"doubts": ["In LDA a higher range of η moves the value by over 20%.", "Its moments began parallel, and its electrons' spins never flip. Unaligned moments or spin–orbit coupling could raise the value, perhaps severalfold, as in r²SCAN one spin conducts 9 times as well as the other. r²SCAN tends to overestimate metals' moments."]}, "run_times": ["relaxations with the learned potential PET-MAD, and not DFT, 4 runs (212 atoms): 23 to 36 s each on 4 vCPUs (AMD EPYC).", "PBEsol test for moments, in VASP, 4 runs (212 atoms): 1,683 to 5,985 s each on 32 vCPUs (AMD EPYC, Intel Xeon).", "PBEsol relaxation, in VASP, 4 runs (212 atoms): 513 to 13,617 s each on 32 vCPUs (AMD EPYC).", "r²SCAN single point with optical matrix elements, in VASP, 6 runs (212 atoms): 1,456 to 19,588 s each on 32 vCPUs (AMD EPYC, Intel Xeon).", "PBEsol single point with optical matrix elements, in VASP, 6 runs (212 atoms): 1,378 to 12,827 s each on 32 vCPUs (AMD EPYC, Intel Xeon).", "LDA single point with optical matrix elements, in VASP, 6 runs (212 atoms): 1,866 to 22,187 s each on 32 vCPUs (AMD EPYC, Intel Xeon)."]}